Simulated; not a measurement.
{"formula": "Sc2Ni2Sn", "space_group": "Immm", "property": "Bader charges", "method": {"name": "r²SCAN, with Bader's analysis of the density", "program": "our DFT code", "known_error": "In our tests on over 100 crystals, our DFT code's and VASP's mean charges of an element differed by 0.01 e in the median, and by about 0.3 e at most, in perchlorates, where our DFT code's match a calculation with all the electrons."}, "notes": ["A Bader charge is not an oxidation state: in a salt it's usually smaller, and in an alloy it also counts how the atoms share the space.", "Our own script averages the atoms' charges, and gives any maximum of the density on a bond between two like atoms of a non-metal or metalloid to those atoms.", "Electrons between the atoms, as in an electride, count as an atom's unless the density has a maximum there.", "The values leave out spin–orbit coupling."], "values": {"mean_charges_e": {"Sc": 1.51, "Ni": -1.09, "Sn": -0.86}, "mean_basin_volumes_Å3": {"Sc": 11.5, "Ni": 18.5, "Sn": 25.5}}, "structure": {"cell": {"a": 4.229, "b": 5.337, "c": 7.579}, "sites": [["Sc", "4i", 0, 0, 0.2965], ["Ni", "4g", 0, 0.2821, 0], ["Sn", "2b", 0, 0.5, 0.5]], "relaxed_in": "r²SCAN", "starting_structure": "a calculated one from the Alexandria database"}, "ground_state": {"method": "r²SCAN", "program": "our DFT code", "energy_above_hull_meV_per_atom": 34, "magnetic_order": "none"}, "notes_on_the_results": {"notes": ["The remaining notes are on the crystal's structure and ground state.", "Another structure of this formula, a measured one (COD 1539766) in space group P4/mbm, lies 21 meV per atom below the crystal."]}, "run_times": {"this_property": ["Our DFT code, r²SCAN single point with Bader charges (5 atoms, 1,152 k-points): 27 s on 4 vCPUs (Intel Xeon)."]}}